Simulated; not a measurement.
{"defect": "F in place of O", "place": "7.5 Å from the electrode's outer plane at interface 1, in the amorphous HfO₂", "stack": "amorphous HfO₂ and amorphous SiO₂ between TiN(001) electrodes with 1.7 more O per nm²", "series": ["F in place of O, in a stack of amorphous HfO₂ and amorphous SiO₂ between TiN(001) electrodes with 1.7 more O per nm², by its depth"], "model": "The clean cell has 311 atoms and an area of 116 Å², with sides of 10.8 and 10.8 Å. It repeats the electrode and the oxide with no vacuum, so it's a shorted capacitor with two interfaces, whose outer planes of metal are 23.0 Å apart. The amorphous HfO₂ lies at interface 1 and reaches 12.2 Å from it, and the amorphous SiO₂ at interface 2. The electrode is 5 atomic planes of rock-salt TiN(001). It has r²SCAN's lattice. The oxide has 2 O atoms beyond its formula for each interface. So thin a glass lies partly in layers along the electrodes. The clean stack has fields of its own, which a charged defect feels: its bands fall towards the boundary between the oxides from both sides, by about 1.2 eV through the SiO₂. The learned potential PET-MAD melted the oxide and cooled it over 19 ps to its bulk's density, with springs that kept the electrode whole, the silica fully bonded and the layers from mixing. r²SCAN took the lowest of 3 such stacks, tried 56 local disturbances on it (none of the last round lowered it by over 0.06 eV), and relaxed its atoms and period. It is one model, and a real interface has many structures. A barrier comes from a straight line through the oxide's inner potentials, extended towards the metal, though in a glass they can bend. ", "method": "Plane-wave PAW DFT, with waves that fade out about a cutoff of 510 eV and end at 561, a shifted 2×2×1 k-mesh and 0.2 eV of Gaussian smearing, extrapolated to none. The meta-GGA r²SCAN and the screened hybrid HSE06 each relaxed all the atoms, and the meta-GGA LAK is a single point on r²SCAN's structures. Each functional's last run had a search for lower electronic states, and a free spin unless a note says otherwise. A hybrid gives the oxide the widest gap of these, and is the least suited to the metal. The learned potential PET-MAD relaxed 14 starts at this site. r²SCAN relaxed 1 of the resulting forms, and then the lowest with its ions moved as for a higher and a lower charge. HSE06 began from r²SCAN's lowest, from any near rival of another charge, and with those moves if a level lay near the Fermi level. Before r²SCAN's lowest form was chosen, another learned potential relaxed 64 distortions of the best so far, and r²SCAN relaxed 3 of the new forms that it gave. The lattice is the clean stack's. Every formation energy includes r²SCAN's step to a 4×4×1 mesh, which is +0.01 eV. The oxide's band edges are its bulk's in the same functional, lined up by the potential at its inner atoms. A glass's lie in the tails of its bands. The cell is neutral, so any charge on the defect comes from the electrodes, whose Fermi level sets it. Every value is for this cell's 8.6 × 10¹³ defects per cm², with no correction to a lone defect. Inside the oxide that density favours smaller charges, lowers a positive defect's levels and raises a negative one's. No value has vibrations or temperature.", "known_errors": "Against 10 measured barriers for electrons, in stacks with stoichiometric interfaces, HSE06 was 1.34 eV off on average (42% of their size), mostly too low. That failed our check, as it did no better between like cases than predicting no change. Against 8 measured barriers for electrons, in stacks with oxidised interfaces, HSE06 was 0.80 eV off on average (25% of their size), mostly too low. That failed our check, as it did no better between like cases than predicting no change. A defect's shift of the barrier had the measured sign in 9 of 9 cases in HSE06, as a median over sites, though 7 of those medians were under 0.1 eV. No formation energy or size of a shift was checked. Where this model's barriers differ from a real gate's, a defect inside the oxide can take another charge there, and its energy differs by about its charge times that. In r²SCAN, doubling the cell's area (at one k-point) lowered the formation energies of charged defects inside the oxide by 0.07 to 0.21 eV in HfO₂ (four cases, averaging 3.5% of their mean size) and by 0.4 to 0.5 eV in SiO₂ (three, 23%). It moved two in amorphous Al₂O₃ by −0.1 and +0.7 eV, the second of which had rebuilt the small cell's glass, and two at an interface by up to 0.06 eV. A harder search, from other random starts, agreed within 0.02 eV in 22 of 23 sampled cases, and lowered one O vacancy in a glass by 1.4 eV (23%). Both used only PET-MAD. Further starts from another learned potential lowered 5 of 50 cases by over 0.1 eV, by a median of 0.4 eV (19%) and up to 4.8, and the method says whether this case had those. No search annealed, so a lower form can still be missed, above all in a glass.", "notes": ["In HSE06 and r²SCAN the bonding also changed over 5 Å from the defect (Hf133–O141 and O192–Hf204), which is particular to this model, and the bands' shifts include that dipole."], "conventions": "A formation energy exchanges atoms with F₂ molecules and O₂ molecules. Edges and peaks count from the Fermi level, and the near atoms' places from the defect, with z rising through the oxide from interface 1 to 2. The barrier runs from the Fermi level to the oxide's conduction edge, and HSE06's is for its own relaxed stack. The bands' shift fades towards a far electrode because the two are shorted. A peak is one in the density of Kohn–Sham states on the oxide's atoms near the defect, between −5 and +2.8 eV, and isn't a charge transition level. An orbital of both spins that lay wholly on those atoms would count as two states. The defect's charge state counts from the clean site, and is inferred from the count of electrons, the spin and the electrode's gain of Bader electrons, where those agree. Other charge states are given if they were found within 0.7 eV in r²SCAN, or 0.35 in HSE06. The electrode's gain is a tenth to four fifths of the charge, since the oxide's polarisation offsets part of it, and its outer layer can take part.", "the_site_in_the_clean_stack_in_r²SCAN": [{"atom": "O151", "bonds_angstrom": ["Hf 2.02", "Hf 2.08", "Hf 2.08"], "bader_charge": -1.35}], "formation_energy_eV": {"HSE06": 1.3, "LAK": 1.4, "r²SCAN": 1.3}, "inferred_charge_state": {"HSE06": "+1", "LAK": "+1", "r²SCAN": "+1"}, "other_charge_states_found_eV_higher": {"LAK": {"0": 0.21}, "r²SCAN": {"0": 0.34}}, "agreement_of_the_functionals": {"formation_energy": "the same sign in all, with a spread of 0.10 eV, or 7% of its mean size"}, "relaxed_structure": {"HSE06": {"bonds_angstrom": {"F312": {"Hf136": 2.11, "Hf143": 2.2, "Hf196": 2.26}}, "broken_bonds_angstrom": {"Hf133–O141": 2.92, "O183–Hf200": 2.96, "O192–Hf204": 2.83}, "largest_move_of_a_host_atom_angstrom": {"within 5 Å": 0.24, "beyond": 0.3}, "near_atoms_angstrom": {"F312": [0.0, 0.0, 0.0], "Hf136": [-2.11, 0.19, -0.02], "Hf143": [1.65, 1.4, 0.4], "Hf196": [0.72, -1.18, -1.79], "O142": [-1.34, -1.14, -1.87], "O210": [2.4, -0.86, -0.44], "O145": [0.29, 2.45, -0.87], "O153": [1.37, 0.33, 2.24], "O202": [-2.08, -1.94, 0.59], "O288": [0.47, -2.89, -0.76], "O135": [1.13, -2.25, 1.71], "O186": [0.61, 0.44, -2.96], "O179": [-2.24, 1.37, -1.7], "O154": [-2.39, 1.74, 1.05], "O194": [-0.06, 2.83], "O247": [0.65, 2.68, 1.67], "Hf228": [0.2, -1.13, 3.17]}}, "r²SCAN": {"bonds_angstrom": {"F312": {"Hf136": 2.12, "Hf143": 2.2, "Hf196": 2.27}}, "broken_bonds_angstrom": {"Hf133–O141": 2.88, "O183–Hf200": 2.97}, "largest_move_of_a_host_atom_angstrom": {"within 5 Å": 0.25, "beyond": 0.27}}}, "other_minima_without_the_electronic_search": {"HSE06": [{"eV_higher": 0.48, "bonded_to": "three Hf", "spin_in_the_oxide_muB": 0.9}], "r²SCAN": [{"eV_higher": 0.34, "bonded_to": "three Hf", "spin_in_the_oxide_muB": 0.9}, {"eV_higher": 0.58, "bonded_to": "three Hf"}]}, "electrons": {"HSE06": {"oxide_edges_nearest_the_defect_in_the_clean_stack_eV": {"valence": -4.32}, "those_edges_as_the_layer_of_defects_shifts_them_eV": {"valence": -4.66, "conduction": 0.9}, "peaks_that_it_adds_in_that_gap": "none found", "bader_electrons_gained_by_the_electrode": 0.44, "bader_charges": {"F312": -0.82, "Hf136": 2.74, "Hf143": 2.76, "Hf196": 2.75}, "their_changes_from_the_clean_stack": {"Hf136": 0.0, "Hf143": 0.0, "Hf196": -0.01}, "spin_on_the_near_atoms_muB": 0.0, "shift_of_the_oxide's_bands_eV_by_distance_from_that_interface": {"5 Å": -0.25, "9 Å": -0.35, "12 Å": -0.32, "15 Å": -0.23, "19 Å": -0.08}}, "LAK": {"oxide_edges_nearest_the_defect_in_the_clean_stack_eV": {"valence": -3.68}, "those_edges_as_the_layer_of_defects_shifts_them_eV": {"valence": -4.03, "conduction": 0.55}, "peaks_that_it_adds_in_that_gap": "none found", "bader_electrons_gained_by_the_electrode": 0.44, "bader_charges": {"F312": -0.82, "Hf136": 2.74, "Hf143": 2.77, "Hf196": 2.75}, "their_changes_from_the_clean_stack": {"Hf136": 0.0, "Hf143": 0.0, "Hf196": -0.02}, "spin_on_the_near_atoms_muB": 0.0, "shift_of_the_oxide's_bands_eV_by_distance_from_that_interface": {"5 Å": -0.27, "9 Å": -0.36, "12 Å": -0.32, "15 Å": -0.24, "19 Å": -0.09}}, "r²SCAN": {"oxide_edges_nearest_the_defect_in_the_clean_stack_eV": {"valence": -3.53}, "those_edges_as_the_layer_of_defects_shifts_them_eV": {"valence": -3.87, "conduction": 0.57}, "peaks_that_it_adds_in_that_gap": "none found", "bader_electrons_gained_by_the_electrode": 0.41, "bader_charges": {"F312": -0.81, "Hf136": 2.69, "Hf143": 2.72, "Hf196": 2.7}, "their_changes_from_the_clean_stack": {"Hf136": 0.0, "Hf143": 0.0, "Hf196": -0.02}, "spin_on_the_near_atoms_muB": 0.0, "shift_of_the_oxide's_bands_eV_by_distance_from_that_interface": {"5 Å": -0.26, "9 Å": -0.35, "12 Å": -0.31, "15 Å": -0.23, "19 Å": -0.09}}}, "run_times": ["search of the defect's forms with the learned potential PET-MAD (311 atoms): 364 s on 16 vCPUs (AMD EPYC).", "relaxation with r²SCAN, 2 runs (311 atoms): 142 to 788 s each on 16 vCPUs (AMD EPYC, AMD EPYC 9755).", "single point with r²SCAN, 5 runs (311 atoms): 472 to 2,203 s each on 32 vCPUs (AMD EPYC, AMD EPYC 9755).", "relaxation with r²SCAN, 6 runs (311 atoms): 662 to 3,324 s each on 32 vCPUs (AMD EPYC, AMD EPYC 9755, Intel Xeon).", "relaxations with a learned potential, and not DFT (311 atoms): 16 s on one shared H100.", "single point with HSE06, 2 runs (311 atoms): 325 to 339 s each on one H100.", "relaxation with HSE06 (311 atoms): 56 s on one H100.", "single point with HSE06 (311 atoms): 262 s on one H200.", "relaxation with HSE06, 2 runs (311 atoms): 1,703 to 2,431 s each on 60 vCPUs (AMD EPYC).", "relaxation with HSE06 (311 atoms): 1,387 s on 32 vCPUs (Intel Xeon).", "single point with LAK, 3 runs (311 atoms): 738 to 1,731 s each on 32 vCPUs (AMD EPYC, AMD EPYC 9755)."]}